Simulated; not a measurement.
{"formula": "La3FeCu", "space_group": "C2/m", "property": "a calculation that gave no result", "of": {"calculation": "the spins' linear response", "settings": {"transition": "Curie", "functional": "r2SCAN"}}, "method": {"name": "the spins' linear response, for the crystal as relaxed in r²SCAN", "program": "dft"}, "notes": ["The remaining notes are on the crystal's structure and ground state.", "r²SCAN puts the magnetic metals Cr, Fe and Co too low in energy beside many of their compounds, so one that has been made can seem unstable, most of all where that element is among its competing phases.", "r²SCAN can give a metal moments that are too large, or that the real one lacks, and can choose the wrong order."], "structure": {"cell": {"a": 16.636, "b": 3.917, "c": 8.614, "beta": 95.76}, "sites": [["La", "4i", 0.0643, 0, 0.3236], ["La", "4i", 0.2278, 0, 0.6811], ["La", "4i", 0.4025, 0, 0.0639], ["Fe", "4i", 0.2219, 0, 0.0526], ["Cu", "4i", 0.4256, 0, 0.4224]], "relaxed_in": "r²SCAN", "starting_structure": "a calculated one from the Alexandria database"}, "ground_state": {"method": "r²SCAN", "program": "dft", "energy_above_hull_meV_per_atom": 113, "magnetic_order": "ferromagnetic"}, "notes_on_the_results": {"notes": ["The calculation in r²SCAN gave no ordering temperature. The response couldn't be completed, as happens where a moment dies on the finer mesh or the state is unstable, so there are no values."]}, "run_times": {"this_calculation": ["r²SCAN single point (10 atoms, 80 k-points, spin-polarised, light settings): 44 s on 4 vCPUs (Intel Xeon).", "r²SCAN single point with exchange couplings, stopped by an error (10 atoms, 400 k-points, spin-polarised): 10 min on 16 vCPUs (AMD EPYC).", "Together these used 2.8 vCPU-hours."]}}